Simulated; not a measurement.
{"formula": "MgIr4ZnGa2", "space_group": "P4/mmm", "property": "Bader charges", "method": {"name": "r²SCAN, with Bader's analysis of the density", "program": "our DFT code", "known_error": "In our tests on over 100 crystals, our DFT code's and VASP's mean charges of an element differed by 0.01 e in the median, and by about 0.3 e at most, in perchlorates, where our DFT code's match a calculation with all the electrons."}, "notes": ["Sites are numbered by element in the order of the structure's list, and are given only where an element's atoms differ by 0.05 e or more.", "A Bader charge is not an oxidation state: in a salt it's usually smaller, and in an alloy it also counts how the atoms share the space.", "Our own script averages the atoms' charges, and gives any maximum of the density on a bond between two like atoms of a non-metal or metalloid to those atoms.", "Electrons between the atoms, as in an electride, count as an atom's unless the density has a maximum there.", "The values leave out spin–orbit coupling."], "values": {"mean_charges_e": {"Mg": 1.63, "Ir": -0.98, "Zn": 0.63, "Ga": 0.83}, "charges_of_unlike_sites_e": {"Ga1": 0.87, "Ga2": 0.79}, "mean_basin_volumes_Å3": {"Mg": 4.6, "Ir": 19.1, "Zn": 9.4, "Ga": 10.1}}, "structure": {"cell": {"a": 4.275, "c": 6.05}, "sites": [["Mg", "1a", 0, 0, 0], ["Ir", "4i", 0, 0.5, 0.2553], ["Zn", "1d", 0.5, 0.5, 0.5], ["Ga", "1b", 0, 0, 0.5], ["Ga", "1c", 0.5, 0.5, 0]], "relaxed_in": "r²SCAN", "starting_structure": "a calculated one from the Open Quantum Materials Database"}, "ground_state": {"method": "r²SCAN", "program": "our DFT code", "energy_above_hull_meV_per_atom": 0, "magnetic_order": "none"}, "run_times": {"this_property": ["Our DFT code, r²SCAN single point with Bader charges (8 atoms, 768 k-points): 24 s on 4 vCPUs (AMD EPYC)."]}}